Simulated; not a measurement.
{"formula": "MnTe", "space_group": "P6_3/mmc", "property": "dielectric response", "method": {"name": "PBEsol+U (U = 3.9 eV on Mn) perturbation theory, at 0 K, in its magnetic order", "program": "dft", "known_error": "In our tests of PBEsol on magnetic insulators, nearly all with a U, the electronic permittivity was typically 17% above the measured one (17 crystals, whose mean errors ran from 5 to 40%), and the static one typically 15% off, mostly too high, and at worst by about 43% (19, many measured at room temperature)."}, "notes": ["The indices and the reflectance, at normal incidence, hold well below the gap and above the vibrations, and the polarisability is by Clausius and Mossotti's relation. A single permittivity is a mean over directions, and the single index and the reflectance follow from the mean electronic permittivity. The principal indices are listed lowest first, and the birefringence is their spread.", "Tensors have x along a and y in the plane of a and b, and a Born tensor is that of the atom at its site's listed position, with a row for each direction of the field.", "The listed frequencies are harmonic, at Γ and transverse, with each degenerate set given once. Stability away from Γ wasn't calculated.", "The values leave out spin–orbit coupling.", "The remaining notes are on the crystal's structure and ground state.", "A real form can lie above another if it is made at high pressure or temperature. DFT can also misrank two forms, as r²SCAN puts rutile above anatase, and hcp Co above bcc.", "Without a U, the gap in r²SCAN+rVV10 of a compound with moments on an open d shell can be several times too narrow.", "With spin–orbit coupling a gap in r²SCAN+rVV10 is usually too narrow, so it needn't be nearer the real one than the gap without.", "r²SCAN+rVV10 can choose the wrong magnetic order, or give one to a crystal that really has none."], "caution": "Some of these results are doubtful; see the notes after them.", "structure": {"cell": {"a": 4.109, "c": 6.577}, "sites": [["Mn", "2a", 0, 0, 0], ["Te", "2c", "1/3", "2/3", 0.25]], "relaxed_in": "r²SCAN+rVV10", "starting_structure": "a measured one from the Crystallography Open Database"}, "values": {"static_permittivity": 23.2, "electronic_permittivity": 12.2, "ionic_permittivity": 11.0, "refractive_index": 3.5, "principal_refractive_indices": [3.472, 3.472, 3.541], "birefringence": 0.069, "reflectance_below_the_gap": 0.308, "electronic_polarisability_Å3_per_formula_unit": 9.34, "static_permittivity_tensor": [[22.4, 0, 0], [0, 22.4, 0], [0, 0, 24.7]], "electronic_permittivity_tensor": [[12.1, 0, 0], [0, 12.1, 0], [0, 0, 12.5]], "born_charges_e": [{"site": "Mn", "mean": 2.74, "tensor": [[2.75, 0, 0], [0, 2.75, 0], [0, 0, 2.72]]}, {"site": "Te", "mean": -2.74, "tensor": [[-2.75, 0, 0], [0, -2.75, 0], [0, 0, -2.72]]}], "infrared_active_frequencies_cm-1": [125, 137], "permittivity_that_each_adds": [4.04, 6.92], "other_optical_frequencies_cm-1": [97, 98, 125, 191], "highest_polar_longitudinal_frequency_cm-1": 187}, "measured": ["Measured: electronic permittivity 11.5 (hexagonal, single crystal, 300 K, unpolarised light, Kramers-Kronig of IR reflectance).", "Measured on MnTe (F-43m): highest zone-centre phonon 190 cm⁻¹ (film, 17 K, Raman scattering).", "Measured: refractive index 3.26 (at 589 nm).", "Measured: static permittivity 19.3 (hexagonal, single crystal, 300 K, unpolarised light, Kramers-Kronig of IR reflectance)."], "ground_state": {"method": "r²SCAN+rVV10", "program": "dft", "energy_above_hull_meV_per_atom": 12, "magnetic_order": "antiferromagnetic"}, "notes_on_the_results": {"notes": ["Perturbation theory here doesn't take r²SCAN+rVV10 with spin, so the crystal was relaxed again in PBEsol+U, with a U of 3.9 eV on Mn. These results are for that crystal, and the structure that is given is the one from which it began. The new cell is 3.2% larger, and its gap on the k-mesh is 0.68 eV.", "Of the 11.0 that the ions add to the mean permittivity, 6.92 comes from the vibration at 137 cm⁻¹ (kinetic energy 70% Mn and 30% Te) and 4.04 from that at 125 cm⁻¹ (70% Mn and 30% Te). The polar vibrations' mean frequency, weighted by what each adds and taken over inverse squares, is 133 cm⁻¹.", "The lowest optical vibration's kinetic energy is 100% Te, and the highest one's 100% Mn.", "With so narrow a gap the electronic permittivity can be far off.", "Whether it has a gap depends on its magnetic state, since it is a metal in at least one other that was tried.", "The structure's symmetry forbids piezoelectricity.", "The remaining notes are on the crystal's structure and ground state.", "The crystal lies 12 meV per atom above another structure of this formula, one from our own calculations in space group P4/nmm."]}, "run_times": {"this_property": ["PBEsol+U single point, 3 runs (4 atoms, spin-polarised): from 3 s (144 k-points) to 13 s (486 k-points) on 4 vCPUs, summing to 28 s.", "PBEsol+U relaxation (4 atoms, 245 k-points, spin-polarised, 5 steps): 18 s on 4 vCPUs (Intel Xeon).", "PBEsol+U single point with band energies, 4 runs (4 atoms, 486 k-points, spin-polarised): from 9 s (bands at 9 k-points) to 18 s (bands at 174 k-points) on 4 vCPUs (Intel Xeon), summing to 50 s.", "PBEsol+U DFPT Γ-point phonons, permittivity and Born charges with their ground state (4 atoms, 196 k-points, 600-point k-mesh for the field's response in a reduced basis, spin-polarised): 64 s on 16 vCPUs (AMD EPYC).", "Together these used 23 vCPU-minutes."]}}